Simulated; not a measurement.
{"formula": "Y12Ge5S28", "space_group": "P1", "property": "orbital make-up of the electronic states", "method": {"name": "r²SCAN, with Löwdin's projections of the states", "program": "our DFT code", "known_error": "In our tests on 61 crystals, our DFT code and VASP agreed within 0.05 eV on a centre and 1 point on a share nine times in ten, but another choice of orbitals often changes a share by 10 to 60% of itself, and typically moves a centre by 0.1 eV, or by 0.3 for an early metal's d and 0.7 for a metal's p."}, "notes": ["Our DFT code projects the states on free atoms' orbitals, made orthogonal by Löwdin's method, and our own script averages over energy, so counts and shares are approximate.", "A shell's centre is the mean energy of the middle 80% of its filled states, over all its element's atoms, and its marks are the means around their 10% and 90% points. Its count includes its share of the bonds, so a formally empty shell has one too.", "Energies are from the valence-band top, and states are counted down to −17 eV. A shell may have gaps between its marks, so its centre is a mean and needn't be a level. Weight in a distant band can pull a mark far out, and the centre too.", "The shares of the highest filled and the lowest empty state are means over any states that are degenerate with them. Those within 0.3 eV can differ, since a flatter band nearby can outweigh that state.", "The rest of the states lies in shells that aren't named, such as most elements' outer s, or in no orbital, as between the atoms. Most metals' empty p shells aren't projected on, so their neighbours' counts and shares take in part of that weight.", "The d shell of Y is wide enough to take in part of the neighbours' states, so its weight in the filled states can be too high.", "The remaining notes are on the crystal's structure and ground state.", "The gap in r²SCAN is typically 20 to 30% too narrow, by our tests."], "values": {"filled_shells": {"Y 4d": {"electrons_per_atom": 1.7, "centre_eV": null, "lower_mark_eV": null, "upper_mark_eV": -1.0}, "Ge 4s": {"electrons_per_atom": 1.2, "centre_eV": -9.93, "lower_mark_eV": -14.2, "upper_mark_eV": -6.1}, "Ge 4p": {"electrons_per_atom": 2.2, "centre_eV": null, "lower_mark_eV": null, "upper_mark_eV": -2.4}, "S 3p": {"electrons_per_atom": 4.7, "centre_eV": -2.24, "lower_mark_eV": -4.6, "upper_mark_eV": -0.6}}, "shares_within_0.3_eV_of_the_valence_band_top_percent": {"S 3p": 90, "Y 4d": 7, "the rest": 2}, "shares_within_0.3_eV_of_the_conduction_band_bottom_percent": {"S 3p": 45, "Ge 4s": 32, "Y 4d": 15, "Ge 4p": 1, "the rest": 7}, "shares_of_the_highest_filled_state_percent": {"S 3p": 90, "Y 4d": 7, "the rest": 2}, "shares_of_the_lowest_empty_state_percent": {"S 3p": 41, "Ge 4s": 33, "Y 4d": 19, "Ge 4p": 1, "the rest": 6}}, "structure": {"cell": {"a": 9.775, "b": 11.385, "c": 11.401, "alpha": 62, "beta": 64.61, "gamma": 64.59}, "sites": [["Y", "1a", 0, 0, 0], ["Y", "1a", 0.0026, 0.4674, 0.5137], ["Y", "1a", 0.0721, 0.7038, 0.7107], ["Y", "1a", 0.0826, 0.1915, 0.2282], ["Y", "1a", 0.3536, 0.6536, 0.2114], ["Y", "1a", 0.3556, 0.173, 0.6713], ["Y", "1a", 0.4336, 0.8936, 0.3876], ["Y", "1a", 0.4448, 0.3501, 0.9145], ["Y", "1a", 0.5632, 0.2307, 0.2699], ["Y", "1a", 0.586, 0.7404, 0.7443], ["Y", "1a", 0.853, 0.6101, 0.1669], ["Y", "1a", 0.8668, 0.1335, 0.6317], ["Ge", "1a", 0.2201, 0.6429, 0.9899], ["Ge", "1a", 0.5504, 0.511, 0.4648], ["Ge", "1a", 0.5543, 0.0003, 0.9526], ["Ge", "1a", 0.8844, 0.4297, 0.8724], ["Ge", "1a", 0.8852, 0.9281, 0.3689], ["S", "1a", 0.0633, 0.162, 0.7281], ["S", "1a", 0.0681, 0.6525, 0.2273], ["S", "1a", 0.1159, 0.9552, 0.5238], ["S", "1a", 0.1206, 0.4372, 0.7224], ["S", "1a", 0.1205, 0.4542, 0.0281], ["S", "1a", 0.1226, 0.9347, 0.2183], ["S", "1a", 0.316, 0.1494, 0.9432], ["S", "1a", 0.3168, 0.6687, 0.46], ["S", "1a", 0.317, 0.8234, 0.9462], ["S", "1a", 0.3186, 0.3683, 0.4267], ["S", "1a", 0.3552, 0.635, 0.764], ["S", "1a", 0.3798, 0.1571, 0.2074], ["S", "1a", 0.4639, 0.4817, 0.0563], ["S", "1a", 0.4752, 0.9806, 0.5473], ["S", "1a", 0.5492, 0.3223, 0.6481], ["S", "1a", 0.5536, 0.8174, 0.1433], ["S", "1a", 0.637, 0.4696, 0.2678], ["S", "1a", 0.6479, 0.9665, 0.753], ["S", "1a", 0.6874, 0.6416, 0.4335], ["S", "1a", 0.7092, 0.1202, 0.9137], ["S", "1a", 0.7373, 0.4595, 0.751], ["S", "1a", 0.7443, 0.9628, 0.2402], ["S", "1a", 0.791, 0.6285, 0.9094], ["S", "1a", 0.792, 0.1248, 0.4096], ["S", "1a", 0.8785, 0.2483, 0.0647], ["S", "1a", 0.8921, 0.7352, 0.5506], ["S", "1a", 0.9534, 0.34, 0.3972], ["S", "1a", 0.9863, 0.8033, 0.9277]], "relaxed_in": "r²SCAN", "starting_structure": "a calculated one from the Alexandria database"}, "ground_state": {"method": "r²SCAN", "program": "our DFT code", "energy_above_hull_meV_per_atom": 14, "magnetic_order": "none"}, "notes_on_the_results": {"notes": ["Part of Y 4d lies far down, among the s bands, which pull its lower mark down to −11.8 eV, and can pull its centre too, which comes out at −3.42 eV, so neither is given as a value.", "Part of Ge 4p lies far down, among the s bands, which pull its lower mark down to −12.6 eV, and can pull its centre too, which comes out at −6.56 eV, so neither is given as a value."]}, "run_times": {"this_property": ["Our DFT code, r²SCAN single point with density of states (45 atoms, 36 k-points, 288-point k-mesh for the density of states): 26 min on 16 vCPUs (AMD EPYC)."]}}